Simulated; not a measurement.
{"formula": "La2(SeO3)3", "space_group": "Pnma", "property": "spin–orbit splittings at the band edges", "method": {"name": "r²SCAN with spin–orbit coupling", "program": "dft", "known_error": "In our tests on 11 semiconductors with no atom heavier than tellurium, r²SCAN's split-off energies were typically 5% under the measured ones (in Carrier and Wei, arXiv:cond-mat/0403409), while its gaps are usually too narrow, and its spin splittings have had only one test against measurement (Sakano et al., arXiv:1205.3005)."}, "notes": ["The bands, and so the gap, were made self-consistent with spin–orbit coupling, with no atom moved.", "The crystal has an inversion, which with time reversal keeps every level twofold, so no band's spins are split.", "Coordinates of k are in the reciprocal axes of the conventional cell.", "The remaining notes are on the crystal's structure and ground state.", "The gap in r²SCAN is typically 20 to 30% too narrow, by our tests."], "caution": "The crystal's structure or ground state is in some doubt; see the notes after the results.", "structure": {"cell": {"a": 8.476, "b": 14.327, "c": 7.1}, "sites": [["La", "8d", 0.1987, 0.0639, 0.1813], ["Se", "4c", 0.4572, 0.25, 0.408], ["Se", "8d", 0.0478, 0.1245, 0.68], ["O", "4c", 0.1565, 0.25, 0.0682], ["O", "8d", 0.0572, 0.6557, 0.7618], ["O", "8d", 0.0745, 0.0403, 0.8508], ["O", "8d", 0.1149, 0.575, 0.413], ["O", "8d", 0.2004, 0.0974, 0.534]], "relaxed_in": "r²SCAN", "starting_structure": "a measured one from the Crystallography Open Database"}, "values": {"r²SCAN_gap_without_the_coupling_eV": 4.05, "r²SCAN_gap_with_the_coupling_eV": 4.05, "valence_top_at": "Γ", "conduction_bottom_at": "near k = (0, 0, 0.46)", "valence_spin_splitting_meV": 0, "valence_spin_splitting_coefficient_α_eV_Å": 0, "conduction_spin_splitting_meV": 0, "conduction_spin_splitting_coefficient_α_eV_Å": 0}, "ground_state": {"method": "r²SCAN", "program": "dft", "energy_above_hull_meV_per_atom": 0, "magnetic_order": "none"}, "notes_on_the_results": {"notes": ["Without the coupling, neither edge is a threefold level that lies clear of the other bands, so no split-off energy is given.", "The remaining notes are on the crystal's structure and ground state.", "Learned potentials relaxed some other structures of this formula and put them higher, and DFT didn't calculate them, so one may still be lower."]}, "run_times": {"this_property": ["r²SCAN+SOC single point with band energies (56 atoms, 12 k-points, with a search for the band edges over many further k-points): 74 s on 16 vCPUs (AMD EPYC)."]}}